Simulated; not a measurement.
{"formula": "La18Ni12O41", "space_group": "Cm", "property": "electric field gradients and quadrupole couplings", "method": {"name": "r²SCAN+U (U = 2.4 eV on Ni)", "program": "our DFT code", "known_error": "In our tests on 74 crystals, none a known magnet or with a U, 83 quadrupole couplings lay typically 10% from the measured ones, but small ones can be far off, and in four salts with nearly degenerate d orbitals Fe's Mössbauer splittings were mostly 1.6 to 3 times too large."}, "notes": ["The gradients are for atoms at rest. Vzz is the tensor's principal value of largest size. A coupling is the size of eQVzz/h, for the isotope's tabulated quadrupole moment Q (Stone, IAEA, INDC(NDS)-0833, 2021). A site's number counts its element's sites in the structure's order.", "The gradients are those of the magnetic state, whose order, uneven filling of the orbitals or slight distortion can give a site a gradient or an asymmetry that the structure's symmetry forbids. Where it makes a site's atoms differ, the largest is given. An NQR line leaves out the hyperfine field of that order, which would split it.", "The remaining notes are on the crystal's structure and ground state.", "In our tests on oxides of divalent Mn or Ni, the gap in r²SCAN with a U was mostly too narrow, by up to 1.8 eV.", "r²SCAN+U can choose the wrong magnetic order, or give one to a crystal that really has none."], "caution": "Some of these results are doubtful; see the notes after them.", "values": {"sites": {"La1": {"Vzz_1e21_V_per_m2": -11.2, "asymmetry": 0.32, "Vzz_axis": "towards a neighbouring O", "isotope": "139La", "quadrupole_coupling_size_MHz": 55.6, "highest_NQR_line_MHz": 11.8}, "La2": {"Vzz_1e21_V_per_m2": -9.78, "asymmetry": 0.92, "Vzz_axis": "along b", "isotope": "139La", "quadrupole_coupling_size_MHz": 48.7, "highest_NQR_line_MHz": 9.49}, "La3": {"Vzz_1e21_V_per_m2": 16.7, "asymmetry": 0.35, "Vzz_axis": "along b", "isotope": "139La", "quadrupole_coupling_size_MHz": 83.2, "highest_NQR_line_MHz": 17.6}, "La4": {"Vzz_1e21_V_per_m2": -11.0, "asymmetry": 0.47, "Vzz_axis": "at 20° to its shortest bond (to O)", "isotope": "139La", "quadrupole_coupling_size_MHz": 55.0, "highest_NQR_line_MHz": 11.5}, "La5": {"Vzz_1e21_V_per_m2": -9.38, "asymmetry": 0.17, "Vzz_axis": "towards a neighbouring O", "isotope": "139La", "quadrupole_coupling_size_MHz": 46.7, "highest_NQR_line_MHz": 9.98}, "La6": {"Vzz_1e21_V_per_m2": 11.8, "asymmetry": 0.78, "Vzz_axis": "along b", "isotope": "139La", "quadrupole_coupling_size_MHz": 58.5, "highest_NQR_line_MHz": 11.7}, "La7": {"Vzz_1e21_V_per_m2": -18.0, "asymmetry": 0.36, "Vzz_axis": "at 36° to its shortest bond (to O)", "isotope": "139La", "quadrupole_coupling_size_MHz": 89.7, "highest_NQR_line_MHz": 19.0}, "La8": {"Vzz_1e21_V_per_m2": -16.1, "asymmetry": 0.21, "Vzz_axis": "at 36° to its shortest bond (to O)", "isotope": "139La", "quadrupole_coupling_size_MHz": 80.0, "highest_NQR_line_MHz": 17.1}, "La9": {"Vzz_1e21_V_per_m2": -15.0, "asymmetry": 0.29, "Vzz_axis": "at 34° to its shortest bond (to O)", "isotope": "139La", "quadrupole_coupling_size_MHz": 74.9, "highest_NQR_line_MHz": 15.9}, "La10": {"Vzz_1e21_V_per_m2": -18.5, "asymmetry": 0.34, "Vzz_axis": "at 36° to its shortest bond (to O)", "isotope": "139La", "quadrupole_coupling_size_MHz": 92.4, "highest_NQR_line_MHz": 19.6}, "La11": {"Vzz_1e21_V_per_m2": -13.9, "asymmetry": 0.89, "Vzz_axis": "at 30° to its shortest bond (to O)", "isotope": "139La", "quadrupole_coupling_size_MHz": 69.1, "highest_NQR_line_MHz": 13.5}, "La12": {"Vzz_1e21_V_per_m2": -14.4, "asymmetry": 0.16, "Vzz_axis": "at 29° to its shortest bond (to O)", "isotope": "139La", "quadrupole_coupling_size_MHz": 71.6, "highest_NQR_line_MHz": 15.3}, "Ni1": {"Vzz_1e21_V_per_m2": -6.0, "asymmetry": 0.88, "isotope": "61Ni", "quadrupole_coupling_size_MHz": 23.5, "highest_NQR_line_MHz": 13.2}, "Ni2": {"Vzz_1e21_V_per_m2": 3.65, "asymmetry": 0.25, "isotope": "61Ni", "quadrupole_coupling_size_MHz": 14.3, "highest_NQR_line_MHz": 7.23}, "Ni3": {"Vzz_1e21_V_per_m2": 4.05, "asymmetry": 0.01, "isotope": "61Ni", "quadrupole_coupling_size_MHz": 15.9, "highest_NQR_line_MHz": 7.94}, "Ni4": {"Vzz_1e21_V_per_m2": 4.05, "asymmetry": 0.63, "isotope": "61Ni", "quadrupole_coupling_size_MHz": 15.8, "highest_NQR_line_MHz": 8.44}, "Ni5": {"Vzz_1e21_V_per_m2": -3.28, "asymmetry": 0.21, "isotope": "61Ni", "quadrupole_coupling_size_MHz": 12.8, "highest_NQR_line_MHz": 6.46}, "Ni6": {"Vzz_1e21_V_per_m2": -3.01, "asymmetry": 0.22, "isotope": "61Ni", "quadrupole_coupling_size_MHz": 11.8, "highest_NQR_line_MHz": 5.94}, "O1": {"Vzz_1e21_V_per_m2": 4.53, "asymmetry": 0.32, "isotope": "17O", "quadrupole_coupling_size_MHz": 2.81, "highest_NQR_line_MHz": 0.826}, "O2": {"Vzz_1e21_V_per_m2": 3.57, "asymmetry": 0.27, "isotope": "17O", "quadrupole_coupling_size_MHz": 2.21, "highest_NQR_line_MHz": 0.654}, "O3": {"Vzz_1e21_V_per_m2": 5.11, "asymmetry": 0.04, "isotope": "17O", "quadrupole_coupling_size_MHz": 3.16, "highest_NQR_line_MHz": 0.948}, "O4": {"Vzz_1e21_V_per_m2": 5.35, "asymmetry": 0.21, "isotope": "17O", "quadrupole_coupling_size_MHz": 3.31, "highest_NQR_line_MHz": 0.985}, "O5": {"Vzz_1e21_V_per_m2": 5.25, "asymmetry": 0.33, "isotope": "17O", "quadrupole_coupling_size_MHz": 3.25, "highest_NQR_line_MHz": 0.955}, "O6": {"Vzz_1e21_V_per_m2": -1.07, "asymmetry": 0.4, "isotope": "17O", "quadrupole_coupling_size_MHz": 0.662, "highest_NQR_line_MHz": 0.193}, "O7": {"Vzz_1e21_V_per_m2": 1.01, "asymmetry": 0.98, "isotope": "17O", "quadrupole_coupling_size_MHz": 0.623, "highest_NQR_line_MHz": 0.165}, "O8": {"Vzz_1e21_V_per_m2": 4.4, "asymmetry": 0.09, "isotope": "17O", "quadrupole_coupling_size_MHz": 2.72, "highest_NQR_line_MHz": 0.815}, "O9": {"Vzz_1e21_V_per_m2": 8.55, "asymmetry": 0.03, "isotope": "17O", "quadrupole_coupling_size_MHz": 5.29, "highest_NQR_line_MHz": 1.59}, "O10": {"Vzz_1e21_V_per_m2": 3.75, "asymmetry": 0.22, "isotope": "17O", "quadrupole_coupling_size_MHz": 2.32, "highest_NQR_line_MHz": 0.689}, "O11": {"Vzz_1e21_V_per_m2": 8.41, "asymmetry": 0.38, "isotope": "17O", "quadrupole_coupling_size_MHz": 5.2, "highest_NQR_line_MHz": 1.52}, "O12": {"Vzz_1e21_V_per_m2": -0.97, "asymmetry": 0.32, "isotope": "17O", "quadrupole_coupling_size_MHz": 0.598, "highest_NQR_line_MHz": 0.176}, "O13": {"Vzz_1e21_V_per_m2": 2.45, "asymmetry": 0.46, "isotope": "17O", "quadrupole_coupling_size_MHz": 1.52, "highest_NQR_line_MHz": 0.439}, "O14": {"Vzz_1e21_V_per_m2": 8.74, "asymmetry": 0.04, "isotope": "17O", "quadrupole_coupling_size_MHz": 5.41, "highest_NQR_line_MHz": 1.62}, "O15": {"Vzz_1e21_V_per_m2": 9.2, "asymmetry": 0.3, "isotope": "17O", "quadrupole_coupling_size_MHz": 5.69, "highest_NQR_line_MHz": 1.68}, "O16": {"Vzz_1e21_V_per_m2": 8.88, "asymmetry": 0.3, "isotope": "17O", "quadrupole_coupling_size_MHz": 5.5, "highest_NQR_line_MHz": 1.62}, "O17": {"Vzz_1e21_V_per_m2": 4.77, "asymmetry": 0.09, "isotope": "17O", "quadrupole_coupling_size_MHz": 2.96, "highest_NQR_line_MHz": 0.885}, "O18": {"Vzz_1e21_V_per_m2": 1.07, "asymmetry": 0.96, "isotope": "17O", "quadrupole_coupling_size_MHz": 0.66, "highest_NQR_line_MHz": 0.176}, "O19": {"Vzz_1e21_V_per_m2": -1.05, "asymmetry": 0.69, "isotope": "17O", "quadrupole_coupling_size_MHz": 0.65, "highest_NQR_line_MHz": 0.181}, "O20": {"Vzz_1e21_V_per_m2": 9.08, "asymmetry": 0.34, "isotope": "17O", "quadrupole_coupling_size_MHz": 5.62, "highest_NQR_line_MHz": 1.65}, "O21": {"Vzz_1e21_V_per_m2": 8.17, "asymmetry": 0.09, "isotope": "17O", "quadrupole_coupling_size_MHz": 5.05, "highest_NQR_line_MHz": 1.51}, "O22": {"Vzz_1e21_V_per_m2": 4.03, "asymmetry": 0.15, "isotope": "17O", "quadrupole_coupling_size_MHz": 2.49, "highest_NQR_line_MHz": 0.745}, "O23": {"Vzz_1e21_V_per_m2": 9.03, "asymmetry": 0.04, "isotope": "17O", "quadrupole_coupling_size_MHz": 5.59, "highest_NQR_line_MHz": 1.68}}}, "structure": {"cell": {"a": 12.251, "b": 20.185, "c": 7.794, "beta": 107.66}, "sites": [["La", "2a", 0, 0, 0], ["La", "2a", -0.0031, 0, 0.5209], ["La", "2a", 0.3194, 0, 0.1727], ["La", "2a", 0.318, 0, 0.6722], ["La", "2a", 0.6412, 0, 0.3472], ["La", "2a", 0.6442, 0, 0.8261], ["La", "4b", 0.1455, 0.3193, 0.3294], ["La", "4b", 0.1494, 0.319, 0.8408], ["La", "4b", 0.3108, 0.1802, 0.6582], ["La", "4b", 0.3203, 0.1796, 0.1773], ["La", "4b", 0.4781, 0.3222, -0.0086], ["La", "4b", 0.4856, 0.3227, 0.5083], ["Ni", "4b", 0.1486, 0.0966, 0.3328], ["Ni", "4b", 0.1528, 0.0988, 0.8383], ["Ni", "4b", 0.3137, 0.4, 0.1667], ["Ni", "4b", 0.3125, 0.4046, 0.6674], ["Ni", "4b", 0.4834, 0.0995, 0.5035], ["Ni", "4b", 0.4842, 0.0978, 0.001], ["O", "2a", 0.1472, 0, 0.2785], ["O", "2a", 0.1742, 0, 0.8906], ["O", "2a", 0.4554, 0, 0.9659], ["O", "2a", 0.5027, 0, 0.5323], ["O", "2a", 0.7754, 0, 0.6378], ["O", "4b", 0.0101, 0.2941, 0.0319], ["O", "4b", 0.1297, 0.2054, 0.7909], ["O", "4b", 0.1465, 0.1157, 0.0859], ["O", "4b", 0.1443, 0.3877, 0.5832], ["O", "4b", 0.1527, 0.0819, 0.5848], ["O", "4b", 0.1551, 0.418, 0.0879], ["O", "4b", 0.154, 0.2038, 0.3754], ["O", "4b", 0.3035, 0.2982, 0.1445], ["O", "4b", 0.321, 0.0917, 0.4204], ["O", "4b", 0.3116, 0.4046, 0.4063], ["O", "4b", 0.3167, 0.4141, 0.9296], ["O", "4b", 0.3203, 0.1154, 0.9209], ["O", "4b", 0.3329, 0.2984, 0.6928], ["O", "4b", 0.4626, 0.2084, 0.4705], ["O", "4b", 0.4745, 0.4072, 0.2505], ["O", "4b", 0.4847, 0.0923, 0.2583], ["O", "4b", 0.4808, 0.4155, 0.7484], ["O", "4b", 0.4836, 0.1069, 0.7469]], "relaxed_in": "r²SCAN+U (U = 2.4 eV on Ni)", "starting_structure": "a calculated one from the Materials Project"}, "ground_state": {"method": "r²SCAN+U", "program": "our DFT code", "energy_above_hull_meV_per_atom": 17, "magnetic_order": "antiferromagnetic"}, "notes_on_the_results": {"notes": ["The gradient at Ni1, Ni2, Ni3, Ni4, Ni5 and Ni6 is less sure than the known error says. In our repeats of gradients over 0.3 × 10²¹ V/m² that passed our other checks, our DFT code's and VASP's sizes differed by over a quarter at 17 of 48 sites of Ni and 12 of 44 of Ir, against 4% of all others.", "Where the asymmetry is near 1, Vzz's sign and axis say little.", "The remaining notes are on the crystal's structure and ground state.", "Against the structure on which the magnetic orders were first compared, the lowest one's relaxation shifts atoms by up to 0.09 Å.", "The electrons with a U may settle in several states, and this is the lowest that a search found in this cell."]}, "run_times": {"this_property": ["Our DFT code, r²SCAN+U single point with electric field gradients (142 atoms, 24 k-points, spin-polarised): 48 min on 32 vCPUs (AMD EPYC)."]}}